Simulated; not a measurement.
{"formula": "MnFe2Cl6", "space_group": "Ibam", "property": "Bader charges", "method": {"name": "r²SCAN+U+rVV10 (U = 1.7 eV on Mn and 2.5 eV on Fe), with Bader's analysis of the density", "program": "our DFT code", "known_error": "In our tests on over 100 crystals, our DFT code's and VASP's mean charges of an element differed by 0.01 e in the median, and by about 0.3 e at most, in perchlorates, where our DFT code's match a calculation with all the electrons."}, "notes": ["A Bader charge is not an oxidation state: in a salt it's usually smaller, and in an alloy it also counts how the atoms share the space.", "Our own script averages the atoms' charges, and gives any maximum of the density on a bond between two like atoms of a non-metal or metalloid to those atoms.", "The remaining notes are on the crystal's structure and ground state.", "In our tests on five chlorides and bromides, the gap in r²SCAN with a U was up to 1.5 eV too narrow.", "r²SCAN+U+rVV10 can choose the wrong magnetic order, or give one to a crystal that really has none."], "caution": "The crystal's structure or ground state is in some doubt; see the notes after the results.", "structure": {"cell": {"a": 5.212, "b": 10.451, "c": 14.626}, "sites": [["Mn", "4a", 0, 0, 0.25], ["Fe", "8j", 0.2463, 0.1218, 0], ["Cl", "8j", 0.2562, 0.3764, 0], ["Cl", "16k", 0.2686, 0.132, 0.1592]], "relaxed_in": "r²SCAN+U+rVV10 (U = 1.7 eV on Mn and 2.5 eV on Fe)", "starting_structure": "a calculated one from the Alexandria database"}, "values": {"mean_charges_e": {"Mn": 1.44, "Fe": 1.35, "Cl": -0.69}, "mean_basin_volumes_Å3": {"Mn": 13.8, "Fe": 11.2, "Cl": 27.2}}, "ground_state": {"method": "r²SCAN+U+rVV10", "program": "our DFT code", "energy_above_hull_meV_per_atom": 86, "magnetic_order": "antiferromagnetic"}, "notes_on_the_results": {"notes": ["The remaining notes are on the crystal's structure and ground state.", "The crystal's relaxation moved far from the starting structure."]}, "run_times": {"this_property": ["Our DFT code, r²SCAN+U+rVV10 single point with Bader charges (36 atoms, 60 k-points, spin-polarised): 2.8 min on 16 vCPUs (Intel Xeon)."]}}